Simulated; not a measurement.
{"film": "amorphous In–W–Zn oxide (In:W:Zn = 3:1:2)", "defect": "one added H", "series": "Added H atoms in amorphous In–W–Zn oxide (In:W:Zn = 3:1:2), from site to site", "method": "Plane-wave PAW DFT in our DFT code, at the one k-point (¼, ¼, ¼) and at the film's own fixed lattice. r²SCAN found the structures, with the middle of a smooth cutoff at 330 eV in the searches and then at 540 eV. HSE06, DD-PBE0 and HISS are single points at those structures, at 510 eV. DD-PBE0 has 1/ε∞ = 0.254 of exact exchange, by the film's calculated ε∞, and HISS is a double range-separated hybrid. An even number of electrons was relaxed without spin, and then tested for a lower magnetic state in r²SCAN, but in the hybrids' single points only at saddles with a narrow gap, and where W has about a fifth or more of r²SCAN's highest filled level. \"HSE06, relaxed\" is no single point, but has each structure converged again in HSE06. At each charge DFT relaxed starting structures about the site, and for a full shell that stayed there a learned potential proposed more. The lowest form at the site was taken, which needn't be the lowest in the cell. Where hops were searched, it then settled, step by step, into any lower minimum that it reaches with its electrons kept, either over less than 0.2 eV or, if that minimum is no hop away, by a way no higher than its lowest hop. Values are for the settled form unless they say otherwise. No search was made for single electrons on one or two W ions, which r²SCAN may not hold. H was searched throughout one sphere, of radius 3.5 Å about an O, so its forms lie at different places. At +1 it's a hydroxyl. At −1 it was searched as H⁻ on metal, and separately as a hydroxyl beside two electrons that metals trap within 4.2 Å of the H, and a level takes the lower of those in each method unless it says otherwise. That second search mostly began by drawing two metals together as the O between them made way, or by making room for a lone pair on any Sn, Sb or Ge. It had no learned potential, hops or settling, so how fast its form arises is unknown, and charge 0 wasn't started from it. A hop moves an O or H by over 1.5 Å to another site, or changes what an H is bonded to. It keeps any trapped electrons at every minimum and saddle on its way, and in r²SCAN has a barrier back of at least 0.15 eV. Its barrier is r²SCAN's highest saddle over the start, with no zero-point energy or correction for images. Where it has several, those within 0.1 eV of that one were tested too, and some lower ones, as where its prefactor is large. Its rate adds the waiting time over any of them that lengthens the wait by a quarter or more in some method. An untested one may still be the slowest. A rate is along that one way, and counts no time in any minimum but the start. A hop's end may fall further. A single hop may be undone, so these aren't the activation energies of diffusion. Climbing-image nudged elastic bands (NEBs) ran towards the likeliest neighbouring minima. A saddle was sought at each hump, and any that converged was relaxed down both sides, until saddles, or NEBs with no hump, joined the two ends, or a few rounds had run. The lowest hops found are given, with each sort of end in turn. Rates are from harmonic transition-state theory with quantum modes and no thermal expansion, times Skodje and Truhlar's tunnelling factor for a parabolic barrier. A prefactor is one saddle's rate divided by exp(−barrier/kT), so it includes the zero-point energy, which the barrier leaves out. Every method's rate has r²SCAN's prefactor, in which any other mode within 15 cm⁻¹ of zero counts as 15. The modes are the whole cell's, at the lower cutoff. Structures and charges are r²SCAN's. A metal counts as bonded to O and to H within 2.65 and 2.45 Å for In, 2.55 and 2.25 Å for W and 2.5 and 2.25 Å for Zn. A bond to O is broken or made if it passes that by 0.15 Å on both sides. Coordinates are in Å from the O, the vacant site, the H or the middle of two H.", "film's_making": "The film is modelled by 6 cubic and periodic cells of 155 atoms, with no surface and no hydrogen of their own. They're fully oxidised (In at +3, W at +6, Zn at +2), so no cation dopes them, and they have no carriers. A learned potential cooled each from a melt, at 30 K/ps from 1,900 to 700 K, at no pressure. Its cations began mixed at random, and cells so small can't show whether they would separate. r²SCAN relaxed the cells to zero pressure, though a cube keeps a shear stress, mostly of 1 to 2 GPa, and aged them: it put a vacancy (neutral, and +2) or a proton at each O, or a hydride beside each metal atom, relaxed, undid that and relaxed again, and kept forms that were over 0.04 eV lower with no O–O or metal–metal bond. A wider search can still find lower ones. A sputtered or ALD film isn't made so, and its structure may differ.", "known_errors": "A random sample of defects was repeated, across some tens of amorphous oxides of In or Sn with various other cations. At the same structures, 55 r²SCAN barriers differed in VASP by 0.04 eV (root mean square; 5% of their mean). Against the RPA at the same structures, 227 barriers differed by 14% of their mean in r²SCAN, 8% in HSE06, 7% in DD-PBE0 and 18% in HISS (root mean squares). On average r²SCAN's were 7% lower, and HISS's 7% higher. The following tests are of the same methods in amorphous In–Ga–Zn oxides, and not in this film. At 34 sites r²SCAN's search was repeated with twice the effort and another seed. Of their 50 lowest barriers, 37 stayed within 0.05 eV. The rest moved by a median of 24%, and three several-fold, mostly as the defect began in another form. At the full cutoff and with opposite finite differences, 12 hops' r²SCAN prefactors moved by 0.08 of a decade (root mean square; 20%), but the harmonic approximation itself wasn't tested. Converged again in cells eight times as large, in r²SCAN at the lower cutoff, 61 barriers moved by 0.10 eV (root mean square; 12% of their mean), and most where the defect rearranges the film widely. Nine more had saddles whose filled level lay over r²SCAN's conduction edge or within 0.3 eV of it, and at least four of those ionised. Even with their electrons kept at the defect, the nine fell by 25% on average (17% in HSE06 at those structures), and two by over 75%. ", "lab_check": "Nothing that this method gives for defects in this film has been checked against measurements. Against six measured amorphous oxides with Sn or Mg, HSE06's gaps were on average 31% too narrow, and HISS's and DD-PBE0's 12 and 15% off (root mean squares). What follows is of the same method in oxides of In, Ga and Zn alone. We found no measurement of single hops in a film, or of H⁻'s, so only H⁺'s long-range diffusion was tested. For H⁺ in crystalline In₂O₃, HSE06's diffusivity at 450 °C was 6 times the measured one, within our bar of 30 times, but its activation energy was 44% (0.21 eV) too high, which misses our bar of 25%. In amorphous InGaZnO₄, HSE06's diffusivity (a geometric mean of eight cells) was off from four measured ones by a factor of 12 (from the logarithms' root mean square), within the bar of 30, being about 12 times too low at 100 °C and 19 times too high at 400. Its activation energy was 54% (0.44 eV) over the slope through those four, which misses the bar of 25%, and the other methods' were 46 to 68% over. The search was widened after the first comparison, in which HSE06 had a factor of 14 and 61%. The four are from one study, by way of a later paper's figure, of films rich in H whose ratio we took to be 1:1:1, and don't lie on one line: deuterium's slope up to 200 °C is 0.89 eV, and H's from 300 °C is 1.29. In crystalline ZnO, where we set no bar as measured slopes disagree, HSE06's diffusivity at 300 °C was about 85 times two measured ones, which traps may lower. Models of films' anneals and transistors' drift that were built on like calculations have missed their tests against measurements.", "cell": {"atoms": "In30 W10 Zn20 O95", "side_Å": 12.61, "film's_density_g/cm³": 6.67}, "site": "cell 3, site 70, an O that was chosen at random, apart from its cell's others", "charges": [{"charge": "+1", "start": {"hydrogen_is": "a hydroxyl", "hydrogen": [{"nearest_O_Å": 1.025, "next_O_Å": 1.44, "between_those_O_Å": 2.46, "nearest_O's_metals": "W at 2.15 Å (6 O), In at 2.25 Å (6 O), In at 2.25 Å (6 O)", "Bader_charge_e": 0.65}]}, "search": "30 relaxations at neighbouring places, 111 NEBs and 139 saddles, after pooling with another search in this cell", "hops": [{"hop": "the proton moves to another O", "saddles_on_the_way": 3, "H_moves_Å": [1.15], "film's_change": {"furthest_move": "O by 0.84 Å", "move_over_0.5_Å": "3 O and 1 Zn", "bonds_broken": "3 In–O, 1 W–O and 1 Zn–O", "bonds_made": "2 In–O and 1 Zn–O"}, "saddle": {"its_unstable_mode_moves_most": "O", "hydrogen": [{"nearest_O_Å": 1.049, "next_O_Å": 1.49, "between_those_O_Å": 2.5, "nearest_O's_metals": "W at 2.00 Å (6 O), In at 2.13 Å (6 O)", "Bader_charge_e": 0.64}], "moving_O's_metals": "In at 2.02 Å (6 O), In at 2.07 Å (6 O)", "atoms_within_3.5_Å_of_the_moving_O_xyz": "O 0.00 0.00 0.00; H -1.21 0.86 0.13; In 1.13 1.67 -0.12; In -0.73 -1.89 -0.43; O -1.84 1.63 0.47; O 0.05 -2.22 1.60; O -2.68 -0.66 -0.57; In 2.05 -1.36 1.56; O 2.86 0.25 0.53; O 0.79 2.14 2.13; O -0.15 0.26 -3.19; O -0.27 3.31 -0.78; O 2.47 1.39 -1.93; Zn -0.48 -1.20 3.20; In -1.29 2.03 2.49", "imaginary_wavenumber_cm⁻¹": 134}, "end": {"hydrogen_is": "a hydroxyl", "hydrogen": [{"nearest_O_Å": 0.981, "next_O_Å": 1.78, "between_those_O_Å": 2.64, "nearest_O's_metals": "In at 2.07 Å (6 O), In at 2.14 Å (6 O)", "Bader_charge_e": 0.63}]}, "end_over_the_start_eV": {"r²SCAN": 0.16, "HSE06": 0.16, "DD-PBE0": 0.16, "HISS": 0.25, "HSE06, relaxed": 0.12}, "barrier_eV": {"r²SCAN": 0.7, "HSE06": 0.7, "DD-PBE0": 0.71, "HISS": 0.82, "HSE06, relaxed": 0.67}, "barrier's_range_across_methods": {"eV": 0.16, "percent_of_their_mean": 22}, "zero-point_change_eV": -0.06, "rates": {"100 °C": {"prefactor_THz": 150.0, "log10_of_the_rate_per_second": {"r²SCAN": 4.7, "HSE06": 4.7, "DD-PBE0": 4.6, "HISS": 3.1, "HSE06, relaxed": 5.2}, "range_in_decades": 2.1, "H's_rate_over_D's": 1.3}, "250 °C": {"prefactor_THz": 110.0, "log10_of_the_rate_per_second": {"r²SCAN": 7.3, "HSE06": 7.3, "DD-PBE0": 7.2, "HISS": 6.1, "HSE06, relaxed": 7.6}, "range_in_decades": 1.5, "H's_rate_over_D's": 1.2}, "400 °C": {"prefactor_THz": 92.0, "log10_of_the_rate_per_second": {"r²SCAN": 8.7, "HSE06": 8.7, "DD-PBE0": 8.7, "HISS": 7.8, "HSE06, relaxed": 9.0}, "range_in_decades": 1.2, "H's_rate_over_D's": 1.1}}}, {"hop": "the proton moves to another O", "saddles_on_the_way": 4, "H_moves_Å": [3.83], "film's_change": {"furthest_move": "Zn by 1.39 Å", "move_over_0.5_Å": "2 Zn and 3 O", "bonds_broken": "2 In–O, 1 W–O and 2 Zn–O", "bonds_made": "3 Zn–O"}, "saddle": {"its_unstable_mode_moves_most": "H", "hydrogen": [{"nearest_O_Å": 1.142, "next_O_Å": 1.31, "between_those_O_Å": 2.38, "nearest_O's_metals": "W at 1.93 Å (6 O), In at 2.24 Å (6 O)", "Bader_charge_e": 0.62}], "atoms_within_3.5_Å_of_the_moving_H_xyz": "H 0.00 0.00 0.00; O 0.82 0.10 -0.79; O -0.46 0.13 1.22; In 1.83 0.53 1.16; O -1.19 1.75 -1.47; O 1.01 2.38 0.22; W 0.72 1.74 -1.81; In -0.73 2.18 1.62; O -0.72 -2.76 0.73; O -1.96 -1.62 -1.55; In -0.44 -1.54 2.55; Zn -2.66 0.28 -1.38; O 0.39 -2.23 -2.00; O 1.80 -1.16 2.46; W -0.99 -3.09 -0.97", "imaginary_wavenumber_cm⁻¹": 753}, "end": {"hydrogen_is": "a hydroxyl", "hydrogen": [{"nearest_O_Å": 0.992, "next_O_Å": 1.82, "between_those_O_Å": 2.77, "nearest_O's_metals": "In at 2.12 Å (6 O), In at 2.16 Å (6 O)", "Bader_charge_e": 0.62}]}, "end_over_the_start_eV": {"r²SCAN": 0.0, "HSE06": 0.05, "DD-PBE0": 0.05, "HISS": 0.18, "HSE06, relaxed": 0.04}, "barrier_eV": {"r²SCAN": 0.82, "HSE06": 0.93, "DD-PBE0": 0.94, "HISS": 1.17, "HSE06, relaxed": 0.92}, "barrier's_range_across_methods": {"eV": 0.35, "percent_of_their_mean": 37}, "zero-point_change_eV": -0.15, "rates": {"100 °C": {"prefactor_THz": 5400.0, "log10_of_the_rate_per_second": {"r²SCAN": 4.6, "HSE06": 3.2, "DD-PBE0": 3.0, "HISS": -0.1, "HSE06, relaxed": 3.4}, "range_in_decades": 4.7, "H's_rate_over_D's": 2.8}, "250 °C": {"prefactor_THz": 1900.0, "log10_of_the_rate_per_second": {"r²SCAN": 7.4, "HSE06": 6.3, "DD-PBE0": 6.2, "HISS": 4.0, "HSE06, relaxed": 6.4}, "range_in_decades": 3.4, "H's_rate_over_D's": 2.1}, "400 °C": {"prefactor_THz": 1100.0, "log10_of_the_rate_per_second": {"r²SCAN": 8.9, "HSE06": 8.1, "DD-PBE0": 8.0, "HISS": 6.3, "HSE06, relaxed": 8.2}, "range_in_decades": 2.6, "H's_rate_over_D's": 1.8}}, "notes": ["Its prefactor is unusually large, as the modes are much softer at the saddle. The harmonic rate may be too high, or another of its saddles may limit it."]}, {"hop": "the proton moves to another O", "saddles_on_the_way": 6, "at_the_highest": "a rearrangement on the way", "H_moves_Å": [3.41], "film's_change": {"furthest_move": "In by 1.63 Å", "move_over_0.5_Å": "1 In, 2 O and 1 Zn", "bonds_broken": "3 In–O and 1 Zn–O", "bonds_made": "1 In–O and 1 Zn–O"}, "saddle": {"its_unstable_mode_moves_most": "In", "hydrogen": [{"nearest_O_Å": 0.985, "next_O_Å": 1.81, "between_those_O_Å": 2.69, "nearest_O's_metals": "W at 2.21 Å (6 O), In at 2.24 Å (5 O), In at 2.25 Å (6 O)", "Bader_charge_e": 0.61}], "atoms_within_3.5_Å_of_the_moving_H_xyz": "H 0.00 0.00 0.00; O 0.91 -0.19 -0.32; O -1.76 0.00 -0.39; O -0.09 1.31 1.56; In -0.08 -1.74 -1.60; In -1.34 2.05 -0.03; In 1.77 0.06 1.75; O -0.11 -0.98 2.36; W 1.62 1.02 -2.03; O -0.12 2.15 -1.83; O 0.23 -0.16 -2.87; O 0.47 -2.90 0.17; W -1.44 0.38 2.60; O 2.20 2.28 -0.93; O 2.83 -0.39 -1.78", "imaginary_wavenumber_cm⁻¹": 84}, "end": {"hydrogen_is": "a hydroxyl", "hydrogen": [{"nearest_O_Å": 1.013, "next_O_Å": 1.62, "between_those_O_Å": 2.63, "nearest_O's_metals": "W at 2.17 Å (6 O), In at 2.30 Å (5 O), In at 2.33 Å (6 O)", "Bader_charge_e": 0.63}]}, "end_over_the_start_eV": {"r²SCAN": 1.2, "HSE06": 1.21, "DD-PBE0": 1.21, "HISS": 1.32, "HSE06, relaxed": 1.2}, "barrier_eV": {"r²SCAN": 1.47, "HSE06": 1.53, "DD-PBE0": 1.53, "HISS": 1.72, "HSE06, relaxed": 1.51}, "barrier's_range_across_methods": {"eV": 0.24, "percent_of_their_mean": 16}, "zero-point_change_eV": 0.0, "rates": {"100 °C": {"prefactor_THz": 6.4, "log10_of_the_rate_per_second": {"r²SCAN": -7.1, "HSE06": -7.8, "DD-PBE0": -7.8, "HISS": -10.4, "HSE06, relaxed": -7.6}, "range_in_decades": 3.3, "H's_rate_over_D's": 0.7}, "250 °C": {"prefactor_THz": 8.2, "log10_of_the_rate_per_second": {"r²SCAN": -1.3, "HSE06": -1.8, "DD-PBE0": -1.8, "HISS": -3.6, "HSE06, relaxed": -1.7}, "range_in_decades": 2.4, "H's_rate_over_D's": 0.8}, "400 °C": {"prefactor_THz": 9.6, "log10_of_the_rate_per_second": {"r²SCAN": 2.0, "HSE06": 1.6, "DD-PBE0": 1.5, "HISS": 0.1, "HSE06, relaxed": 1.6}, "range_in_decades": 1.8, "H's_rate_over_D's": 0.8}}}], "notes": ["It also shifts to and from a neighbouring place, over less than 0.2 eV and with too low a barrier back to count as a hop."]}, {"charge": "−1", "start": {"hydrogen_is": "H on metal", "hydrogen": [{"nearest_O_Å": 2.463, "its_metals": "In at 1.73 Å (5 O)", "Bader_charge_e": -0.39}]}, "search": "22 relaxations at neighbouring places, 19 NEBs and 14 saddles", "ionising": "It can give electrons to the conduction band, as it becomes a hydroxyl. In r²SCAN the lowest such way found has its top 1.10 eV over the start. That is only an upper bound, and has no rate, since the band lies well over its true edge at this k-point.", "hops": [{"hop": "from H on metal to a hydroxyl", "saddles_on_the_way": 1, "H_moves_Å": [1.7], "film's_change": {"furthest_move": "In by 1.13 Å", "move_over_0.5_Å": "4 In, 15 O and 3 Zn", "bonds_broken": "9 In–O and 5 Zn–O", "bonds_made": "12 In–O and 2 Zn–O"}, "saddle": {"its_unstable_mode_moves_most": "H", "hydrogen": [{"nearest_O_Å": 1.334, "next_O_Å": 2.42, "between_those_O_Å": 2.67, "nearest_O's_metals": "W at 1.89 Å (6 O), In at 2.30 Å (6 O)", "its_metals": "In at 1.82 Å (4 O)", "Bader_charge_e": 0.11}], "atoms_within_3.5_Å_of_the_moving_H_xyz": "H 0.00 0.00 0.00; O -0.83 1.02 -0.22; In 0.82 -1.60 0.26; O -1.91 -1.09 1.01; W -2.55 0.43 0.29; In 0.33 1.67 -2.09; O 2.65 0.09 0.93; O 0.29 -0.22 -3.02; O 2.40 1.05 -1.69; O 0.57 -0.79 2.98; O -2.84 -0.34 -1.43; O 2.44 -1.60 -1.38; O -2.27 1.03 2.31", "imaginary_wavenumber_cm⁻¹": 711}, "end": {"hydrogen_is": "a hydroxyl", "hydrogen": [{"nearest_O_Å": 1.012, "next_O_Å": 2.44, "between_those_O_Å": 2.71, "nearest_O's_metals": "W at 2.03 Å (6 O), In at 2.38 Å (6 O)", "Bader_charge_e": 0.47}], "trapped_electrons": {"of_the_highest_filled_level": "In with 2 O has 31% (and gains 0.93 e), W with 6 O has 5% (and gains 0.06 e)", "closest_of_those_metals": "In–W at 3.95 Å, against 3.59 in the perfect film"}}, "end_over_the_start_eV": {"r²SCAN": 0.5, "HSE06": 0.39, "DD-PBE0": 0.41, "HISS": 0.33, "HSE06, relaxed": 0.39}, "barrier_eV": {"r²SCAN": 0.72, "HSE06": 0.69, "DD-PBE0": 0.71, "HISS": 0.67, "HSE06, relaxed": 0.7}, "barrier's_range_across_methods": {"eV": 0.05, "percent_of_their_mean": 7}, "zero-point_change_eV": -0.01, "rates": {"100 °C": {"prefactor_THz": 9.0, "log10_of_the_rate_per_second": {"r²SCAN": 3.2, "HSE06": 3.6, "DD-PBE0": 3.3, "HISS": 3.9, "HSE06, relaxed": 3.5}, "range_in_decades": 0.7, "H's_rate_over_D's": 1.9}, "250 °C": {"prefactor_THz": 6.6, "log10_of_the_rate_per_second": {"r²SCAN": 5.9, "HSE06": 6.1, "DD-PBE0": 5.9, "HISS": 6.4, "HSE06, relaxed": 6.0}, "range_in_decades": 0.5, "H's_rate_over_D's": 1.6}, "400 °C": {"prefactor_THz": 5.7, "log10_of_the_rate_per_second": {"r²SCAN": 7.4, "HSE06": 7.6, "DD-PBE0": 7.4, "HISS": 7.8, "HSE06, relaxed": 7.5}, "range_in_decades": 0.4, "H's_rate_over_D's": 1.5}}}, {"hop": "H moves among the metals", "saddles_on_the_way": 1, "H_moves_Å": [2.83], "film's_change": {"furthest_move": "O by 1.06 Å", "move_over_0.5_Å": "15 O, 2 In and 2 Zn", "bonds_broken": "5 In–O and 4 Zn–O", "bonds_made": "8 In–O and 2 Zn–O"}, "saddle": {"its_unstable_mode_moves_most": "H", "hydrogen": [{"nearest_O_Å": 2.337, "its_metals": "In at 1.81 Å (5 O), In at 2.43 Å (6 O)", "Bader_charge_e": -0.41}], "atoms_within_3.5_Å_of_the_moving_H_xyz": "H 0.00 0.00 0.00; In -0.22 0.80 -1.61; O -0.57 0.75 2.14; O 1.27 -0.94 -1.84; In 1.84 0.58 1.48; O -1.52 2.03 -0.29; O -1.42 -1.83 1.34; O -1.33 -1.12 -2.12; O 0.85 2.45 0.96; In -2.49 -1.15 -0.33; O 1.73 -1.46 1.65; W -1.13 2.38 1.47; O 1.55 1.74 -2.05; In 0.40 -3.05 1.33; O -0.15 -3.26 -0.74; W 0.35 -2.34 -2.46", "imaginary_wavenumber_cm⁻¹": 222}, "end": {"hydrogen_is": "H on metal", "hydrogen": [{"nearest_O_Å": 2.312, "its_metals": "In at 1.85 Å (5 O), In at 1.93 Å (6 O)", "Bader_charge_e": -0.41}]}, "end_over_the_start_eV": {"r²SCAN": 0.85, "HSE06": 0.8, "DD-PBE0": 0.81, "HISS": 0.63, "HSE06, relaxed": 0.8}, "barrier_eV": {"r²SCAN": 1.25, "HSE06": 1.19, "DD-PBE0": 1.2, "HISS": 1.06, "HSE06, relaxed": 1.19}, "barrier's_range_across_methods": {"eV": 0.18, "percent_of_their_mean": 16}, "zero-point_change_eV": 0.0, "rates": {"100 °C": {"prefactor_THz": 33.0, "log10_of_the_rate_per_second": {"r²SCAN": -3.3, "HSE06": -2.6, "DD-PBE0": -2.7, "HISS": -0.8, "HSE06, relaxed": -2.6}, "range_in_decades": 2.5, "H's_rate_over_D's": 1.3}, "250 °C": {"prefactor_THz": 35.0, "log10_of_the_rate_per_second": {"r²SCAN": 1.5, "HSE06": 2.0, "DD-PBE0": 2.0, "HISS": 3.3, "HSE06, relaxed": 2.1}, "range_in_decades": 1.8, "H's_rate_over_D's": 1.3}, "400 °C": {"prefactor_THz": 36.0, "log10_of_the_rate_per_second": {"r²SCAN": 4.2, "HSE06": 4.6, "DD-PBE0": 4.6, "HISS": 5.6, "HSE06, relaxed": 4.6}, "range_in_decades": 1.4, "H's_rate_over_D's": 1.2}}}]}], "note_on_the_runs": "A run of rough relaxations has up to four, with the time of all and the steps of the longest.", "run_times": ["rough r²SCAN relaxations of a search, in our DFT code, 15 runs (156 atoms): 172 to 1,276 s each on 4 vCPUs (AMD EPYC, Intel Xeon).", "rough r²SCAN bands, with their saddles and descents, in our DFT code, 130 runs (156 atoms): 224 to 7,289 s each on 4 vCPUs (AMD EPYC, Intel Xeon).", "r²SCAN saddle search and single point, in our DFT code, 6 runs (156 atoms): 245 to 614 s each on 8 vCPUs (AMD EPYC, Intel Xeon).", "a rough r²SCAN saddle and its descents, in our DFT code, 3 runs (156 atoms): 256 to 567 s each on 4 vCPUs (AMD EPYC, Intel Xeon).", "single points in HSE06, DD-PBE0, HISS, with the search for lower states, in our DFT code, 10 runs (156 atoms): 46 to 49 s each on one H100.", "HSE06 saddle search and single point, in our DFT code, 5 runs (156 atoms): 34 to 64 s each on one H100.", "r²SCAN relaxation and single point, in our DFT code, 5 runs (156 atoms): 240 to 593 s each on 8 vCPUs (AMD EPYC, Intel Xeon).", "HSE06 relaxation and single point, in our DFT code, 5 runs (156 atoms): 22 to 44 s each on one H100.", "the whole cell's rough r²SCAN force constants, by finite differences, in our DFT code, 7 runs (156 atoms): 160 to 186 s each on one H100."]}